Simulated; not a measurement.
{"formula": "HgGa2Te2S2", "space_group": "C2", "property": "refractive index and optical absorption", "method": {"name": "r²SCAN+rVV10 by independent particles, moved to HSE06's gap, without excitons, local fields, phonons or spin–orbit coupling", "program": "dft", "known_error": "In our tests on 54 crystals with direct gaps over 1.2 eV, it missed the refractive index measured below the gap by 3% on average, while Abbe numbers were about a quarter too high, and absorption near the edge was often only half the measured."}, "notes": ["If p, d or f levels of Hg and Te form a band edge, spin–orbit coupling mixes them, which can shrink the spread between polarisations.", "The onsets share the error of HSE06's gap. In our tests on 150 semiconductors to which it gave 1 to 4 eV, HSE06 missed the measured gap by 0.3 eV on average, and was up to about 1 eV too narrow in ionic ones.", "The remaining notes are on the crystal's structure and ground state.", "Without spin–orbit coupling, a narrow gap in r²SCAN+rVV10 of a compound of Sb, Te, Hg or Tl can be too wide as well as too narrow."], "caution": "Some of these results are doubtful; see the notes after them.", "values": {"refractive_index_at_long_wavelengths": 2.81, "electronic_permittivity": 7.91, "refractive_index_at_589_nm": 3.24, "refractive_index_at_589_nm_by_polarisation": {"at 4° from a": 3.12, "along b": 3.12, "nearly perpendicular to the ab plane": 3.46}, "birefringence_at_long_wavelengths": 0.215, "birefringence_at_589_nm": 0.341, "abbe_number": null, "onset_of_direct_absorption_at_1_per_μm_eV": 1.88, "onset_above_band_gap_eV": 0.32, "onset_of_direct_absorption_at_10_per_μm_eV": 2.73, "direct_absorption_at_589_nm_per_μm": 2.6, "efficiency_of_an_ideal_solar_cell_0.5_μm_thick_by_direct_absorption_percent": 23.0}, "structure": {"cell": {"a": 8.17, "b": 10.771, "c": 5.843, "beta": 132.31}, "sites": [["Hg", "2a", 0, 0, 0], ["Ga", "2a", 0, 0.514, 0], ["Ga", "2b", 0, 0.7371, 0.5], ["Te", "4c", 0.2098, 0.359, 0.4662], ["S", "4c", 0.2147, 0.6367, 0.9699]], "relaxed_in": "r²SCAN+rVV10", "starting_structure": "a calculated one from the Open Quantum Materials Database"}, "ground_state": {"method": "r²SCAN+rVV10", "program": "dft", "energy_above_hull_meV_per_atom": 51, "magnetic_order": "none"}, "notes_on_the_results": {"notes": ["Every transition is moved up by 0.45 eV, which makes the least direct gap 1.60 eV, as in HSE06. The band gap in HSE06 is 1.56 eV, and without phonons nothing is absorbed between the two.", "The transition across r²SCAN+rVV10's least direct gap, at Γ, is allowed: its Kane energy 2|p|²/m is 1.64 eV, as a mean over polarisations.", "Some polarisation reaches 1 per μm at 1.64 eV, and at 2.12 eV all of them do, a spread of 0.47 eV. The first polarisation lies at 11° from c and the last along b, 90° apart.", "Up to 9 eV, the mean ε₂, smoothed by 0.1 eV, has peaks of 9.4 at 3.4 eV and 9.7 at 6.0 eV.", "Light of 589 nm lies above the direct gap, so the index there is the real part of a complex one, which we haven't tested and which can change fast with the wavelength. The mean index rises by 0.2476 from 656 to 486 nm, for an Abbe number of 9.0, which doesn't count, since the crystal absorbs at or near those wavelengths.", "Sunlight (AM1.5G) offers 26.8 mA/cm² above the band gap of 1.56 eV, of which a film 500 nm thick on a mirror, with no reflection at its front, absorbs 19.8. With only the radiative loss of a perfect absorber with that gap, a film's efficiency would be 23.0%.", "Spin–orbit coupling, which is left out, narrows the least direct gap by 0.11 eV, and may move the onsets by as much."]}, "run_times": {"this_property": ["HSE06 single point with band energies (7 atoms, 75 k-points, bands at 2 k-points): 33 s on 16 vCPUs (Intel Xeon).", "r²SCAN+rVV10 single point with independent-particle optics (7 atoms, 96 k-points, 48-point k-mesh for the optics, 80 bands, k·p interpolation between the k-points): 54 s on 4 vCPUs (Intel Xeon).", "r²SCAN+rVV10 single point with independent-particle optics (7 atoms, 96 k-points, 1 k-point for the optics, 12 empty bands): 48 s on 4 vCPUs (Intel Xeon).", "Together these used 16 vCPU-minutes."]}}